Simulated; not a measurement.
{"formula": "Li(NH3)BH4", "space_group": "Pnma", "property": "large polarons", "method": {"name": "r²SCAN+rVV10, by Fröhlich's model and Feynman's solution of it, from the band masses, the Born charges and the vibrations at Γ, with the response to a field in r²SCAN", "program": "dft", "known_error": "In our tests on six simple semiconductors and halides, the electrons' coupling lay within 20% of the value that follows from measurements in five (listed by Devreese, arXiv:cond-mat/0004497) and was half of it in CuCl (whose measured phonon we took from memory), and holes, edges of d or f bands and compounds of Pb, Bi or Po weren't tested."}, "notes": ["Masses are in electron masses, at the polar phonons' energy from each band edge, and α is the Fröhlich coupling. The model leaves out short-range forces, which can trap a carrier whatever its α.", "The remaining notes are on the crystal's structure and ground state.", "The gap in r²SCAN+rVV10 is typically 20 to 30% too narrow, by our tests."], "caution": "Some of these results are doubtful; see the notes after them.", "structure": {"cell": {"a": 5.673, "b": 4.392, "c": 14.001}, "sites": [["Li", "4c", 0.1235, 0.25, 0.0737], ["B", "4c", 0.0785, 0.25, 0.8998], ["N", "4c", 0.4235, 0.25, 0.15], ["H", "4c", 0.2629, 0.25, 0.9454], ["H", "4c", 0.3876, 0.25, 0.2212], ["H", "4c", 0.408, 0.25, 0.5459], ["H", "8d", 0.0291, 0.0666, 0.3616], ["H", "8d", 0.0714, 0.0261, 0.8487]], "relaxed_in": "r²SCAN+rVV10", "starting_structure": "a calculated one from the Materials Project"}, "values": {"electron_frohlich_coupling": null, "electron_polaron_binding_meV": null, "electron_polaron_mass_m_e": null, "hole_frohlich_coupling": null, "hole_polaron_binding_meV": null, "hole_polaron_mass_m_e": null, "mean_longitudinal_polar_phonon_meV": null}, "ground_state": {"method": "r²SCAN+rVV10", "program": "dft", "energy_above_hull_meV_per_atom": 0, "magnetic_order": "none"}, "notes_on_the_results": {"notes": ["A vibration at Γ is imaginary, at 97i cm⁻¹, so the crystal would distort. That vibration's kinetic energy is 94% H.", "ε∞ is 2.22. What follows is for the undistorted crystal, and leaves out any vibration that stays imaginary with the long wave's own field. By the others, 1/ε∞ − 1/ε₀, as a mean over directions, is 0.184. The longitudinal polar modes that screen most lie between 31 and 149 meV. One mean stands for them only roughly. Of all this, only ε∞ counts as a value.", "Electrons, at Γ: the conductivity mass is 0.75, and α uses ⟨√m⟩² = 0.76. Summed over the polar modes, α is 2.68, and with a mean phonon of 54 meV the length √(ħ/2mω) is 9.7 Å. The polaron is bound by 150 meV, and its mass is 1.3. None of these numbers for the electrons counts as a value, since the crystal would distort.", "Holes, at Γ: the conductivity mass is 2.5, and α uses ⟨√m⟩² = 5.1. Summed over the polar modes, α is 7.12, and with a mean phonon of 54 meV the length √(ħ/2mω) is 3.7 Å. The polaron is bound by 444 meV, and its mass is 50. By direction and band, the masses run from about 2.3 to 13 or more, so one mass stands for them only roughly. The polaron's binding and mass are unsure, since so strongly coupled a carrier may well trap itself and hop, which a large polaron's model doesn't describe. None of these numbers for the holes counts as a value, since the crystal would distort, and since their band is so far from a parabola that the fitted conductivity mass may be far too light."]}, "run_times": {"this_property": ["r²SCAN+rVV10 finite-difference Γ-point phonons with their ground state (40 atoms, 24 k-points): 78 s on 16 vCPUs (AMD EPYC).", "r²SCAN DFPT permittivity and Born charges with their ground state (40 atoms, 24 k-points, further k-points of its own for the field's response): 15 s on 4 vCPUs (Intel Xeon 6975P-C).", "r²SCAN+rVV10 single point with band energies (40 atoms, 24 k-points, bands at 56 k-points): 8 s on 16 vCPUs (AMD EPYC).", "Together these used 24 vCPU-minutes."]}}